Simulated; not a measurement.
{"material": "MoN on diamond(001)", "family": "contacts to diamond", "design": {"semiconductor": "diamond", "face": "(001)", "contact": "MoN", "termination": null}, "name": "MoN on diamond(001)", "semiconductor": "diamond", "semiconductor_face": "(001)", "contact": "MoN", "contact_structure": "rock salt", "contact_space_group": "Fm-3m", "spin": "none, so any magnetic order is left out", "terminating_element": null, "segregated_element": null, "method": "Periodic cells of alternating semiconductor and contact, each with two interfaces and its own orientation of the contact, which takes the strain. The learned potential PET-MAD chose each cell's endings and arrangement. Our DFT code then relaxed all but the semiconductor's middle in r²SCAN (PAW, 480 eV). A barrier joins r²SCAN's Fermi level to the bulk's HSE06 band edges through the electrostatic potential in that middle, with spin–orbit coupling in the valence edge. It and the interface energy are means of the cell's two interfaces. The interface energy is against the bulk semiconductor and a bulk supercell of the strained contact that is free to distort, at the chemical potentials given, which are in the middle of any range that is left free, and against the pure element for any added atoms. That supercell has the area in which the cell was searched, and is at least 8 Å thick. The interface energy with no reservoir has each cell at the potentials that favour it least, of those that the two crystals allow. A relaxation has settled once its forces are under 0.12 eV/Å and the next step promises under 0.03 eV, or once they are under 0.35 eV/Å and two steps have gained under 0.03 eV.", "check_against_measurements": {"summary": "This method failed its comparison with measurements on such contacts. Against published hole barriers of 38 contacts on bare or terminated diamond, it was 0.62 eV off (root mean square), and 0.31 eV too high on average. The difference between two contacts or terminations was 0.66 eV off, which ties with the 0.67 eV of predicting none. Compounds and interface energies are unchecked. That comparison came before terminated faces were made to keep their order, and a rerun of most of those cases was no better. The calculated gap is 5.30 eV, against a measured 5.47 (as quoted by Baumann and Nemanich, Journal of Applied Physics 83, 2072, 1998). So these values are this method's, and aren't known to be a real contact's.", "properties": {}}, "notes": ["with one cell, the barrier is that of the arrangement found, and another search could give a different one", "every interface is clean and at 0 K; the search lets the outer 3 to 4 Å of each crystal mix, which for a reactive metal can take up most or all of the contact, as that may be only 11 Å thick", "the search is short and can miss the lowest arrangement, and the barriers have no image lowering or band bending", "the k-mesh is shifted to leave out the zone's centre, so states at a band's very edge aren't sampled; a negative barrier means that the Fermi level lies in the band, and its size is rough", "VASP supplied the band edges' small steps from the k-mesh to the true extrema, and the spin–orbit shift"], "electron_barrier_eV": 3.84, "hole_barrier_eV": 1.45, "hse06_band_gap_eV": 5.3, "interface_energy_J_per_m2": 1.63, "interface_energy_with_no_reservoir_J_per_m2": 1.73, "values_are": "means over the cells", "cells_without_a_result": 0, "barrier_standard_error_eV": 0.14, "barrier_standard_error_is": "from the 0.14 eV by which such a contact's cells usually scatter", "chemical_potentials_against_the_elements_eV": {"C": 0.0, "Mo": -0.08, "N": -0.08}, "cells": [{"contact_face": "(111)", "contact_strains_percent": [-4.9, -5.9], "area_angstrom2": 50.7, "formula": "C144Mo35N42", "electron_barrier_eV": 3.84, "hole_barrier_eV": 1.45, "interface_energy_J_per_m2": 1.63, "k_mesh": [6, 4, 1], "largest_force_eV_per_angstrom": 0.262, "relaxation_settled": true, "thickest_mixed_layer_angstrom": 0.0, "contact_atoms": 77, "contact_atoms_over_3.6_angstrom_from_the_semiconductors": 49, "structure_from_the_learned_potential": {"lattice_angstrom": [[-5.035, 0.0, 0.0], [-2.518, -10.071, 0.0], [-1.605, -0.007, 31.172]], "species": ["N", "N", "N", "N", "N", "N", "N", "Mo", "Mo", "Mo", "Mo", "Mo", "Mo", "Mo", "N", "N", "N", "N", "N", "N", "N", "C", "C", "C", "C", "C", "C", "C", "C", "C", "C", "C", "C", "C", "C", "C", "C", "C", "C", "C", "C", "C", "C", "C", "C", "C", "C", "C", "C", "C", "C", "C", "C", "C", "C", "C", "C", "C", "C", "C", "C", "C", "C", "C", "C", "C", "C", "C", "C", "C", "C", "C", "C", "C", "C", "C", "C", "C", "C", "C", "C", "C", "C", "C", "C", "C", "C", "C", "C", "C", "C", "C", "C", "C", "C", "C", "C", "C", "C", "C", "C", "C", "C", "C", "C", "C", "C", "C", "C", "C", "C", "C", "C", "C", "C", "C", "C", "C", "C", "C", "C", "C", "C", "C", "C", "C", "C", "C", "C", "C", "C", "C", "C", "C", "C", "C", "C", "C", "C", "C", "C", "C", "C", "C", "C", "C", "C", "C", "C", "C", "C", "C", "C", "C", "C", "C", "C", "C", "C", "C", "C", "C", "C", "C", "C", "N", "N", "N", "N", "N", "N", "N", "Mo", "Mo", "Mo", "Mo", "Mo", "Mo", "Mo", "N", "N", "N", "N", "N", "N", "N", "Mo", "Mo", "Mo", "Mo", "Mo", "Mo", "Mo", "N", "N", "N", "N", "N", "N", "N", "Mo", "Mo", "Mo", "Mo", "Mo", "Mo", "Mo", "N", "N", "N", "N", "N", "N", "N", "Mo", "Mo", "Mo", "Mo", "Mo", "Mo", "Mo"], "cartesian_positions_angstrom": [[-1.946, -2.665, -12.005], [-4.474, -4.086, -11.881], [-4.467, -9.933, -12.015], [-4.442, -6.993, -11.827], [-4.431, -1.256, -11.959], [-6.991, -8.511, -11.874], [-1.924, -5.606, -11.801], [-5.412, -2.624, -10.503], [-2.716, -4.006, -10.486], [-2.9, -9.963, -10.51], [-5.235, -8.574, -10.494], [-2.723, -1.273, -10.454], [-3.14, -6.822, -10.104], [-5.651, -5.784, -10.081], [-6.275, -9.972, -9.34], [-3.755, -2.628, -9.32], [-3.835, -5.165, -9.219], [-6.361, -7.435, -9.222], [-3.809, -8.944, -8.86], [-1.284, -3.653, -8.855], [-1.337, -1.267, -8.833], [-6.24, -4.895, -8.092], [-3.718, -7.7, -8.1], [-1.282, -2.501, -7.972], [-3.812, -10.1, -7.978], [-6.308, -9.662, -7.949], [-3.788, -2.952, -7.934], [-3.784, -4.657, -7.897], [-6.3, -7.952, -7.909], [-2.484, -4.992, -7.166], [-2.534, -10.049, -7.111], [-5.039, -4.971, -7.122], [-2.518, -7.633, -7.126], [-5.0, -7.603, -7.17], [-2.532, -2.552, -7.106], [-5.041, -2.554, -7.107], [-5.054, -10.045, -7.098], [-2.513, -6.31, -6.3], [-5.015, -1.265, -6.254], [-5.031, -6.302, -6.293], [-2.564, -1.265, -6.246], [-2.485, -3.781, -6.192], [-2.546, -8.824, -6.181], [-4.99, -8.818, -6.191], [-5.065, -3.772, -6.177], [-6.292, -6.297, -5.383], [-3.775, -6.302, -5.377], [-1.267, -1.262, -5.363], [-6.286, -8.816, -5.328], [-3.776, -3.785, -5.321], [-3.786, -1.263, -5.34], [-1.261, -3.77, -5.306], [-3.775, -8.822, -5.306], [-6.295, -7.551, -4.459], [-6.288, -10.079, -4.444], [-3.77, -5.045, -4.457], [-1.262, -5.043, -4.454], [-3.782, -10.082, -4.443], [-3.773, -7.559, -4.441], [-1.258, -2.509, -4.443], [-3.78, -2.522, -4.45], [-5.036, -10.071, -3.561], [-5.036, -7.553, -3.561], [-5.036, -5.036, -3.561], [-2.518, -10.071, -3.561], [-2.518, -7.553, -3.561], [-2.518, -5.036, -3.561], [-2.518, -2.518, -3.561], [-5.036, -2.518, -3.561], [-5.036, -8.812, -2.67], [-5.036, -6.294, -2.67], [-5.036, -3.777, -2.67], [-2.518, -8.812, -2.67], [-2.518, -6.294, -2.67], [-2.518, -3.777, -2.67], [-2.518, -1.259, -2.67], [-5.036, -1.259, -2.67], [-1.259, -1.259, -1.78], [-3.777, -8.812, -1.78], [-3.777, -6.294, -1.78], [-3.777, -1.259, -1.78], [-6.294, -8.812, -1.78], [-6.294, -6.294, -1.78], [-1.259, -3.777, -1.78], [-3.777, -3.777, -1.78], [-3.777, -10.071, -0.89], [-3.777, -7.553, -0.89], [-3.777, -5.036, -0.89], [-3.777, 0.0, -0.89], [-6.294, -7.553, -0.89], [-6.294, -5.036, -0.89], [-1.259, -2.518, -0.89], [-3.777, -2.518, -0.89], [-5.036, -2.518, 0.0], [-2.518, -10.071, 0.0], [-2.518, -7.553, 0.0], [-2.518, -2.518, 0.0], [-5.036, -10.071, 0.0], [-5.036, -7.553, 0.0], [-5.036, -5.036, 0.0], [-2.518, -5.036, 0.0], [-5.036, -1.259, 0.89], [-2.518, -8.812, 0.89], [-2.518, -6.294, 0.89], [-2.518, -1.259, 0.89], [-5.036, -8.812, 0.89], [-5.036, -6.294, 0.89], [-5.036, -3.777, 0.89], [-2.518, -3.777, 0.89], [-3.777, -3.777, 1.78], [-3.777, -1.259, 1.78], [-6.294, -8.812, 1.78], [-1.259, -3.777, 1.78], [-1.259, -1.259, 1.78], [-3.777, -8.812, 1.78], [-3.777, -6.294, 1.78], [-6.294, -6.294, 1.78], [-3.777, -2.518, 2.67], [-6.294, -10.071, 2.67], [-6.294, -7.553, 2.67], [-1.259, -2.518, 2.67], [-3.777, -10.071, 2.67], [-3.777, -7.553, 2.67], [-3.777, -5.036, 2.67], [-1.259, -5.036, 2.67], [-2.518, -5.036, 3.561], [-2.518, -2.518, 3.561], [-5.036, -10.071, 3.561], [-5.036, -5.036, 3.561], [-5.036, -2.518, 3.561], [-2.518, -10.071, 3.561], [-2.518, -7.553, 3.561], [-5.036, -7.553, 3.561], [-2.52, -3.776, 4.419], [-5.042, -8.812, 4.419], [-2.52, -8.812, 4.44], [-5.037, -3.777, 4.433], [-5.026, -1.259, 4.452], [-2.515, -1.258, 4.474], [-2.518, -6.296, 4.488], [-5.042, -6.294, 4.49], [-6.266, -8.825, 5.301], [-3.75, -3.768, 5.292], [-1.293, -3.78, 5.302], [-3.818, -8.8, 5.307], [-1.214, -1.257, 5.359], [-3.798, -1.267, 5.377], [-6.302, -6.305, 5.41], [-3.782, -6.279, 5.401], [-3.759, -10.034, 6.213], [-1.235, -2.55, 6.21], [-6.289, -10.048, 6.231], [-6.301, -7.627, 6.241], [-3.767, -2.554, 6.236], [-3.778, -4.961, 6.24], [-3.813, -7.582, 6.274], [-1.289, -4.996, 6.274], [-5.034, -4.652, 7.022], [-2.525, -7.938, 7.023], [-2.507, -9.646, 7.06], [-5.028, -2.948, 7.063], [-2.485, -0.025, 7.095], [-2.476, -2.496, 7.092], [-5.089, -7.692, 7.207], [-2.567, -4.894, 7.208], [-2.451, -1.262, 7.948], [-5.003, -8.936, 7.969], [-2.477, -3.652, 7.97], [-4.981, -5.166, 8.336], [-2.47, -7.43, 8.342], [-2.547, -9.98, 8.444], [-5.067, -2.62, 8.45], [-5.685, -6.819, 9.196], [-3.164, -5.77, 9.209], [-1.063, -1.26, 9.577], [-3.585, -8.598, 9.605], [-1.068, -4.016, 9.609], [-5.924, -9.964, 9.62], [-3.403, -2.635, 9.622], [-4.376, -6.999, 10.916], [-4.344, -4.088, 10.98], [-1.861, -5.591, 10.933], [-6.869, -8.512, 10.984], [-4.388, -1.264, 11.054], [-1.837, -2.668, 11.146], [-4.362, -9.936, 11.144], [-6.054, -9.889, 12.386], [-3.532, -8.451, 12.34], [-6.057, -7.002, 12.241], [-3.537, -2.707, 12.382], [-1.024, -1.26, 12.444], [-3.518, -5.581, 12.245], [-6.055, -4.165, 12.356], [-6.892, -8.393, 13.646], [-4.385, -6.998, 13.619], [-1.863, -5.589, 13.679], [-4.392, -1.246, 13.711], [-4.38, -9.883, 13.837], [-4.378, -4.2, 13.651], [-1.825, -2.735, 13.815], [-2.858, -1.334, 15.172], [-2.519, -9.794, 15.121], [-5.275, -8.313, 15.128], [-2.83, -4.12, 15.157], [-5.052, -2.77, 15.108], [-2.68, -7.099, 15.14], [-5.036, -5.65, 15.147], [-6.016, -9.85, 16.558], [-3.556, -8.446, 16.584], [-6.083, -6.976, 16.626], [-3.557, -2.761, 16.616], [-1.027, -1.272, 16.456], [-3.537, -5.612, 16.658], [-1.039, -4.158, 16.53], [-1.831, -2.711, 17.884], [-4.394, -1.259, 17.871], [-4.352, -9.901, 17.88], [-1.854, -5.569, 18.017], [-4.403, -4.17, 17.967], [-6.906, -8.446, 17.951], [-4.374, -7.032, 18.034]]}, "structure_relaxed_in_r2scan": {"lattice_angstrom": [[-5.035, 0.0, 0.0], [-2.518, -10.071, 0.0], [-1.64, 0.032, 31.294]], "species": ["N", "N", "N", "N", "N", "N", "N", "Mo", "Mo", "Mo", "Mo", "Mo", "Mo", "Mo", "N", "N", "N", "N", "N", "N", "N", "C", "C", "C", "C", "C", "C", "C", "C", "C", "C", "C", "C", "C", "C", "C", "C", "C", "C", "C", "C", "C", "C", "C", "C", "C", "C", "C", "C", "C", "C", "C", "C", "C", "C", "C", "C", "C", "C", "C", "C", "C", "C", "C", "C", "C", "C", "C", "C", "C", "C", "C", "C", "C", "C", "C", "C", "C", "C", "C", "C", "C", "C", "C", "C", "C", "C", "C", "C", "C", "C", "C", "C", "C", "C", "C", "C", "C", "C", "C", "C", "C", "C", "C", "C", "C", "C", "C", "C", "C", "C", "C", "C", "C", "C", "C", "C", "C", "C", "C", "C", "C", "C", "C", "C", "C", "C", "C", "C", "C", "C", "C", "C", "C", "C", "C", "C", "C", "C", "C", "C", "C", "C", "C", "C", "C", "C", "C", "C", "C", "C", "C", "C", "C", "C", "C", "C", "C", "C", "C", "C", "C", "C", "C", "C", "N", "N", "N", "N", "N", "N", "N", "Mo", "Mo", "Mo", "Mo", "Mo", "Mo", "Mo", "N", "N", "N", "N", "N", "N", "N", "Mo", "Mo", "Mo", "Mo", "Mo", "Mo", "Mo", "N", "N", "N", "N", "N", "N", "N", "Mo", "Mo", "Mo", "Mo", "Mo", "Mo", "Mo", "N", "N", "N", "N", "N", "N", "N", "Mo", "Mo", "Mo", "Mo", "Mo", "Mo", "Mo"], "cartesian_positions_angstrom": [[-1.921, -2.666, -12.055], [-4.457, -4.1, -11.946], [-4.431, -9.934, -12.053], [-4.417, -7.027, -11.893], [-4.408, -1.273, -12.008], [-6.961, -8.519, -11.946], [-1.897, -5.582, -11.892], [-5.386, -2.713, -10.52], [-2.701, -3.975, -10.487], [-2.882, -9.922, -10.508], [-5.203, -8.613, -10.493], [-2.708, -1.261, -10.459], [-3.144, -6.781, -10.128], [-5.651, -5.814, -10.134], [-6.241, -9.981, -9.323], [-3.724, -2.609, -9.318], [-3.848, -5.147, -9.244], [-6.364, -7.439, -9.245], [-3.815, -8.947, -8.849], [-1.296, -3.645, -8.849], [-1.319, -1.254, -8.84], [-6.235, -4.902, -8.111], [-3.717, -7.69, -8.11], [-1.292, -2.488, -7.981], [-3.815, -10.099, -7.976], [-6.301, -9.642, -7.944], [-3.78, -2.945, -7.942], [-3.782, -4.641, -7.912], [-6.298, -7.945, -7.913], [-2.483, -4.992, -7.175], [-2.525, -10.05, -7.118], [-5.039, -4.971, -7.134], [-2.52, -7.617, -7.134], [-5.0, -7.594, -7.173], [-2.536, -2.548, -7.1], [-5.043, -2.546, -7.118], [-5.058, -10.042, -7.097], [-2.507, -6.296, -6.307], [-5.016, -1.262, -6.255], [-5.032, -6.29, -6.304], [-2.561, -1.26, -6.243], [-2.479, -3.779, -6.191], [-2.551, -8.822, -6.185], [-4.996, -8.809, -6.194], [-5.068, -3.771, -6.18], [-6.291, -6.297, -5.383], [-3.771, -6.295, -5.392], [-1.266, -1.256, -5.355], [-6.293, -8.809, -5.332], [-3.774, -3.783, -5.325], [-3.784, -1.258, -5.338], [-1.259, -3.777, -5.302], [-3.776, -8.807, -5.304], [-6.294, -7.551, -4.46], [-6.294, -10.068, -4.448], [-3.776, -5.047, -4.46], [-1.257, -5.044, -4.451], [-3.778, -10.07, -4.445], [-3.775, -7.54, -4.451], [-1.261, -2.513, -4.445], [-3.777, -2.519, -4.448], [-5.036, -10.071, -3.561], [-5.036, -7.553, -3.561], [-5.036, -5.036, -3.561], [-2.518, -10.071, -3.561], [-2.518, -7.553, -3.561], [-2.518, -5.036, -3.561], [-2.518, -2.518, -3.561], [-5.036, -2.518, -3.561], [-5.036, -8.812, -2.67], [-5.036, -6.294, -2.67], [-5.036, -3.777, -2.67], [-2.518, -8.812, -2.67], [-2.518, -6.294, -2.67], [-2.518, -3.777, -2.67], [-2.518, -1.259, -2.67], [-5.036, -1.259, -2.67], [-1.259, -1.259, -1.78], [-3.777, -8.812, -1.78], [-3.777, -6.294, -1.78], [-3.777, -1.259, -1.78], [-6.294, -8.812, -1.78], [-6.294, -6.294, -1.78], [-1.259, -3.777, -1.78], [-3.777, -3.777, -1.78], [-3.777, -10.071, -0.89], [-3.777, -7.553, -0.89], [-3.777, -5.036, -0.89], [-3.777, 0.0, -0.89], [-6.294, -7.553, -0.89], [-6.294, -5.036, -0.89], [-1.259, -2.518, -0.89], [-3.777, -2.518, -0.89], [-5.036, -2.518, 0.0], [-2.518, -10.071, 0.0], [-2.518, -7.553, 0.0], [-2.518, -2.518, 0.0], [-5.036, -10.071, 0.0], [-5.036, -7.553, 0.0], [-5.036, -5.036, 0.0], [-2.518, -5.036, 0.0], [-5.036, -1.259, 0.89], [-2.518, -8.812, 0.89], [-2.518, -6.294, 0.89], [-2.518, -1.259, 0.89], [-5.036, -8.812, 0.89], [-5.036, -6.294, 0.89], [-5.036, -3.777, 0.89], [-2.518, -3.777, 0.89], [-3.777, -3.777, 1.78], [-3.777, -1.259, 1.78], [-6.294, -8.812, 1.78], [-1.259, -3.777, 1.78], [-1.259, -1.259, 1.78], [-3.777, -8.812, 1.78], [-3.777, -6.294, 1.78], [-6.294, -6.294, 1.78], [-3.777, -2.518, 2.67], [-6.294, -10.071, 2.67], [-6.294, -7.553, 2.67], [-1.259, -2.518, 2.67], [-3.777, -10.071, 2.67], [-3.777, -7.553, 2.67], [-3.777, -5.036, 2.67], [-1.259, -5.036, 2.67], [-2.518, -5.036, 3.561], [-2.518, -2.518, 3.561], [-5.036, -10.071, 3.561], [-5.036, -5.036, 3.561], [-5.036, -2.518, 3.561], [-2.518, -10.071, 3.561], [-2.518, -7.553, 3.561], [-5.036, -7.553, 3.561], [-2.52, -3.776, 4.416], [-5.038, -8.812, 4.415], [-2.519, -8.81, 4.438], [-5.037, -3.778, 4.438], [-5.027, -1.259, 4.454], [-2.514, -1.259, 4.473], [-2.519, -6.296, 4.491], [-5.039, -6.293, 4.49], [-6.262, -8.817, 5.295], [-3.745, -3.773, 5.295], [-1.297, -3.782, 5.301], [-3.816, -8.805, 5.3], [-1.216, -1.258, 5.357], [-3.798, -1.26, 5.375], [-6.3, -6.294, 5.412], [-3.782, -6.294, 5.408], [-3.758, -10.038, 6.208], [-1.238, -2.55, 6.207], [-6.287, -10.043, 6.231], [-6.292, -7.613, 6.243], [-3.769, -2.548, 6.233], [-3.774, -4.977, 6.242], [-3.811, -7.594, 6.284], [-1.292, -4.992, 6.285], [-5.029, -4.643, 7.024], [-2.513, -7.945, 7.022], [-2.514, -9.643, 7.052], [-5.032, -2.947, 7.056], [-2.483, -0.028, 7.093], [-2.478, -2.491, 7.089], [-5.094, -7.687, 7.22], [-2.577, -4.902, 7.219], [-2.456, -1.262, 7.953], [-4.997, -8.942, 7.962], [-2.477, -3.645, 7.961], [-4.964, -5.151, 8.355], [-2.447, -7.44, 8.354], [-2.566, -9.982, 8.428], [-5.082, -2.61, 8.436], [-5.676, -6.778, 9.241], [-3.153, -5.808, 9.232], [-1.063, -1.257, 9.571], [-3.592, -8.617, 9.602], [-1.091, -3.979, 9.61], [-5.942, -9.893, 9.627], [-3.408, -2.662, 9.618], [-4.383, -7.02, 10.994], [-4.369, -4.076, 11.054], [-1.866, -5.557, 10.994], [-6.876, -8.493, 11.046], [-4.399, -1.254, 11.119], [-1.854, -2.658, 11.18], [-4.369, -9.931, 11.173], [-6.06, -9.876, 12.424], [-3.543, -8.44, 12.388], [-6.054, -7.002, 12.298], [-3.549, -2.698, 12.428], [-1.027, -1.251, 12.472], [-3.536, -5.566, 12.294], [-6.066, -4.137, 12.407], [-6.902, -8.388, 13.71], [-4.396, -6.979, 13.669], [-1.889, -5.595, 13.674], [-4.376, -1.24, 13.762], [-4.376, -9.845, 13.816], [-4.379, -4.182, 13.716], [-1.839, -2.718, 13.835], [-2.886, -1.275, 15.231], [-2.543, -9.805, 15.19], [-5.296, -8.341, 15.185], [-2.87, -4.171, 15.208], [-5.076, -2.725, 15.188], [-2.684, -7.02, 15.181], [-5.108, -5.655, 15.221], [-6.047, -9.828, 16.644], [-3.541, -8.407, 16.675], [-6.058, -6.965, 16.721], [-3.539, -2.74, 16.648], [-1.039, -1.25, 16.566], [-3.55, -5.565, 16.726], [-1.03, -4.146, 16.645], [-1.849, -2.686, 17.961], [-4.4, -1.236, 17.954], [-4.366, -9.87, 17.957], [-1.874, -5.545, 18.071], [-4.404, -4.13, 18.041], [-6.907, -8.421, 18.027], [-4.384, -7.008, 18.088]]}}], "notes_on_the_results": {"notes": ["at this strain the contact's ideal crystal is unstable, and distorts in the cell as it does in the bulk; the interface energy is rough, since a thin film needn't distort just as that bulk does, and each 0.03 eV an atom between them is worth about 0.4 J/m², or 22% of the interface energy", "the search could add or remove atoms at the chemical potentials given, as if from a reservoir, and the interface energy includes what that gained; had the two crystals been their only source, with pure elements left over, the same cells would give 1.73 J/m², or less if those elements reacted in turn", "the learned potential has this contact's own cell up to 44% from r²SCAN's, so its choice of cells is less sure"]}, "run_times": ["structure search with the learned potential PET-MAD, 4 runs (154 to 221 atoms): 1,187 to 1,847 s each on 16 vCPUs (AMD EPYC).", "r²SCAN relaxation in our DFT code (221 atoms): 853 s on 16 vCPUs (Intel Xeon).", "r²SCAN single point in our DFT code (221 atoms): 1,104 s on 16 vCPUs (AMD EPYC).", "r²SCAN single points of the bulk references in our DFT code (2 atoms): 6 s on 16 vCPUs (AMD EPYC).", "relaxation of the strained bulk contact with the learned potential PET-MAD (2 atoms): 17 s on 4 vCPUs (AMD EPYC).", "relaxations of a shaken bulk supercell with the learned potential PET-MAD (56 atoms): 64 s on 16 vCPUs (Intel Xeon).", "r²SCAN relaxation of a bulk supercell of the contact in our DFT code (56 atoms): 77 s on 16 vCPUs (AMD EPYC).", "r²SCAN single point of a bulk supercell of the contact in our DFT code, 2 runs (56 atoms): 67 to 134 s each on 16 vCPUs (AMD EPYC, Intel Xeon)."]}